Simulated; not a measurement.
{"formula": "InSb4Te7", "space_group": "P-3m1", "property": "orbital make-up of the electronic states", "method": {"name": "r²SCAN+rVV10, with Löwdin's projections of the states", "program": "our DFT code", "known_error": "In our tests on 61 crystals, our DFT code and VASP agreed within 0.05 eV on a centre and 1 point on a share nine times in ten, but another choice of orbitals often changes a share by 10 to 60% of itself, and typically moves a centre by 0.1 eV, or by 0.3 for an early metal's d and 0.7 for a metal's p."}, "notes": ["Our DFT code projects the states on free atoms' orbitals, made orthogonal by Löwdin's method, and our own script averages over energy, so counts and shares are approximate.", "A shell's centre is the mean energy of the middle 80% of its filled states, over all its element's atoms, and its marks are the means around their 10% and 90% points. Its count includes its share of the bonds, so a formally empty shell has one too.", "Energies are from the Fermi level, and states are counted down to −17 eV. A shell may have gaps between its marks, so its centre is a mean and needn't be a level. Weight in a distant band can pull a mark far out, and the centre too.", "Densities of states are of both spins, and are converged to about 5%, except beside narrow peaks and in dips. Those at the Fermi level are averaged over about 0.1 eV, so beside a steep edge they take in its tail.", "The rest of the states lies in shells that aren't named, such as most elements' outer s, or in no orbital, as between the atoms.", "These states are calculated without spin–orbit coupling, which would split In 5p, Sb 5p and Te 5p."], "values": {"filled_shells": {"In 5s": {"electrons_per_atom": 1.4, "centre_eV": -4.79, "lower_mark_eV": -8.8, "upper_mark_eV": -0.3}, "In 5p": {"electrons_per_atom": 1.6, "centre_eV": null, "lower_mark_eV": null, "upper_mark_eV": -1.6}, "Sb 5s": {"electrons_per_atom": 1.9, "centre_eV": -9.17, "lower_mark_eV": -12.6, "upper_mark_eV": -2.3}, "Sb 5p": {"electrons_per_atom": 2.8, "centre_eV": null, "lower_mark_eV": null, "upper_mark_eV": -2.0}, "Te 5s": {"electrons_per_atom": 1.8, "centre_eV": -11.41, "lower_mark_eV": -12.8, "upper_mark_eV": -7.1}, "Te 5p": {"electrons_per_atom": 4.2, "centre_eV": -2.94, "lower_mark_eV": -6.1, "upper_mark_eV": -1.0}}, "states_at_the_fermi_level_per_eV_per_atom": 0.26, "mean_states_per_eV_per_atom_in_ranges_from_the_fermi_level": {"−1.5 to 0 eV": 0.46, "−0.3 to 0 eV": 0.29, "0 to 0.3 eV": 0.26, "0 to 1.5 eV": 0.46}, "shares_at_the_fermi_level_percent": {"Te 5p": 53, "In 5s": 22, "Sb 5p": 14, "Sb 5s": 5, "Te 5s": 1, "In 5p": 1, "the rest": 4}, "states_at_the_fermi_level_per_eV_per_atom_of_its_element": {"In 5s": 0.67, "In 5p": 0.025, "Sb 5s": 0.041, "Sb 5p": 0.11, "Te 5s": 0.006, "Te 5p": 0.23}}, "structure": {"cell": {"a": 4.285, "c": 24.292}, "sites": [["In", "1a", 0, 0, 0], ["Sb", "2d", "1/3", "2/3", 0.1569], ["Sb", "2d", "1/3", "2/3", 0.4185], ["Te", "1b", 0, 0, 0.5], ["Te", "2c", 0, 0, 0.2271], ["Te", "2d", "1/3", "2/3", 0.6515], ["Te", "2d", "1/3", "2/3", 0.925]], "relaxed_in": "r²SCAN+rVV10", "starting_structure": "a calculated one from the Alexandria database"}, "ground_state": {"method": "r²SCAN+rVV10", "program": "our DFT code", "energy_above_hull_meV_per_atom": 19, "magnetic_order": "none"}, "notes_on_the_results": {"notes": ["Part of In 5p lies far down, among the s bands, which pull its lower mark down to −12.0 eV, and can pull its centre too, which comes out at −5.08 eV, so neither is given as a value.", "Part of Sb 5p lies far down, among the s bands, which pull its lower mark down to −9.4 eV, and can pull its centre too, which comes out at −4.09 eV, so neither is given as a value.", "Within 1.5 eV of the Fermi level the density of states, per eV and atom and averaged over about 0.1 eV, is highest (0.96) at +1.45 eV. Within 1.5 eV of the Fermi level it is lowest (0.021) at +0.45 eV."]}, "run_times": {"this_property": ["Our DFT code, r²SCAN+rVV10 single point with density of states (12 atoms, 300 k-points, 972-point k-mesh for the density of states): 40 s on 16 vCPUs (AMD EPYC)."]}}